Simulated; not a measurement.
{"formula": "CuAs2O4", "space_group": "P4_2/mbc", "property": "the electronic and static permittivities, Born charges and optical vibrations at Γ", "method": {"name": "the dielectric response, starting from the crystal as relaxed in HSEsol", "program": "our DFT code", "run_in": "HSEsol", "as_run": ["Our DFT code calculated the response to a field and the vibrations at Γ by perturbation theory in HSEsol, for the relaxed crystal, in its magnetic order. The force constants come from a coarser k-mesh than usual, on which soft polar vibrations come out too soft."], "by_quantity": ["birefringence: HSEsol, of the electrons alone, at long wavelengths; in size", "refractive index: HSEsol, of the electrons alone, at long wavelengths"], "in_general": "Perturbation theory gives the electronic permittivity and, except in most magnets, the Born charges. Where it can't take the ground state's functional, another stands in. Harmonic vibrations give the ions' part. Against measurements, r²SCAN's electronic permittivity was typically 5% off (HSE06's 2%), at worst 31% high or 66% low, and the top frequency 3%. Across 120 crystals, r²SCAN's static permittivity was typically 4% off below 20, and 21% above. Our DFT code gives the electrons' response and force constants. A repeat uses VASP. Our own scripts take slopes where runs give only forces or Berry phases, impose symmetry and sum rules, find the modes, and apply Gonze and Lee's formulas."}, "caution": "Some of these results are doubtful; see the notes after them.", "structure": {"cell": {"a": 8.603, "c": 5.508}, "sites": [["Cu", "4d", 0, 0.5, 0.25], ["As", "8h", 0.1592, 0.2026, 0], ["O", "8g", 0.2048, 0.7048, 0.25], ["O", "8h", 0.1208, 0.4025, 0]], "relaxed_in": "HSEsol", "starting_structure": "a measured one from the Crystallography Open Database"}, "values": {"electronic_permittivity": 3.62, "static_permittivity": 7.1, "refractive_index": 1.903, "birefringence": 0.196, "lowest_optical_vibration_at_Γ_in_cm⁻¹": 31, "highest_vibration_at_Γ_without_the_longitudinal_shift_in_cm⁻¹": 837, "highest_vibration_at_Γ_with_the_longitudinal_shift_in_cm⁻¹": 837}, "notes_on_the_results": {"notes": ["Our DFT code calculated the response to a field and the vibrations at Γ by perturbation theory in HSEsol, for the relaxed crystal, in its magnetic order. The force constants come from a coarser k-mesh than usual, on which soft polar vibrations come out too soft.", "Electronic permittivity ε∞, with the ions held: 3.37 in the plane of a and b and 4.13 along c, with a mean of 3.62. Well below the gap and above the vibrations, the mean gives a refractive index of 1.903, and the birefringence is 0.196, with the higher index for a field along c.", "Born charges in e, as means over directions: Cu +2.08 (principal values +1.80, +2.21 and +2.22), As +2.78 (principal values +1.77, +2.88 and +3.69), O1 −2.06 (principal values −3.91, −1.59 and −0.67), O2 −1.76 (principal values −2.83, −1.48 and −0.98).", "Static permittivity, with the ions free and the cell held: 6.16 in the plane of a and b and 9.05 along c, with a mean of 7.13. Of the 3.51 that the ions add to the mean, 1.17 comes from the vibration at 524 cm⁻¹ (kinetic energy 79% O and 13% Cu), 0.38 from that at 66 cm⁻¹ (45% As, 33% Cu and 22% O) and 0.35 from that at 394 cm⁻¹ (82% O and 17% As). The polar vibrations' mean frequency, weighted by what each adds and taken over inverse squares, is 155 cm⁻¹.", "Optical vibrations at Γ, without the longitudinal shift, run from 31 to 837 cm⁻¹, and number 81. The lowest one's kinetic energy is 72% As and 28% O, and the highest one's 90% O and 10% As. With the field that a long polar wave brings, the polar vibrations reach 818 cm⁻¹ at most, so the highest frequency is still the 837 of one that isn't polar."]}, "run_times": {"this_calculation": ["Our DFT code, HSEsol DFPT Γ-point phonons with their ground state (28 atoms, 8 k-points, spin-polarised): 23 min on 32 vCPUs (AMD EPYC).", "Our DFT code, HSEsol single point (28 atoms, 12 k-points, spin-polarised): 3.9 min on 16 vCPUs (Intel Xeon).", "Our DFT code, HSEsol DFPT permittivity and Born charges with their ground state (28 atoms, 12 k-points, spin-polarised): 12 min on 32 vCPUs (AMD EPYC).", "Together these used 20 vCPU-hours."]}}